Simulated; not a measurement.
{"formula": "K2PuPd3H12", "space_group": "R-3m", "property": "magnetic ground state among collinear orders", "method": {"name": "r²SCAN", "program": "dft", "known_error": "On compounds of Ce, Yb and the actinides in our tests, it told rightly whether a magnet has a net moment or is an antiferromagnet in 29 of 41, and gave moments to 30 of 43 that have no magnetic order."}, "notes": ["The moments are spins alone, and a site's is that within a sphere whose radius is about 0.4 of its atom's shortest bond.", "The values with spin–orbit coupling rest on a further run, with no atom moved and the spins started along c. All the others leave it out. A small change in an actinide's spin doesn't show that the coupling matters little.", "The polarisation is averaged over about 0.1 eV.", "A partly filled 5f shell has several states in r²SCAN, and a calculation can end in one that is up to 0.1 eV per atom above the lowest, with another gap and another ranking of the magnetic orders. In our tests, r²SCAN's volumes for metals with moments on plutonium ran from 6% too small to 10% too large.", "The moments on plutonium are the spins alone, without the orbital moment, which opposes the spin and is usually as large or larger. The real moments on plutonium, and their order, may be quite different, and in many such metals they vanish. With five 5f electrons plutonium's real moment is about 1 μB at most, and with six it is zero, so a larger spin here doesn't mean a larger real moment.", "DFT can miss strong correlation in the 5f bands of plutonium, so the real states at the Fermi level may be quite different.", "r²SCAN can give a metal moments that are too large, or that the real one lacks, and can choose the wrong order."], "caution": "Some of these results are doubtful; see the notes after them.", "structure": {"cell": {"a": 6.997, "c": 14.681}, "sites": [["K", "6c", 0, 0, 0.39], ["Pu", "3a", 0, 0, 0], ["Pd", "9d", 0.5, 0, 0.5], ["H", "18h", 0.1165, 0.8835, 0.1538], ["H", "18h", 0.1557, 0.8443, 0.721]], "relaxed_in": "r²SCAN", "starting_structure": "a calculated one from the Alexandria database"}, "values": {"magnetic_order": "ferromagnetic", "kind_of_order_is_decided_in_this_method": false, "net_moment_μB_per_formula_unit": 5.33, "magnetisation_T": 0.3, "site_moments_μB": {"Pu": 4.4, "Pd": 0.03}, "spin_polarisation_at_fermi_level_percent": 50, "with_spin_orbit": {"sizes_of_spin_moments_μB": {"Pu": 4.2}, "net_spin_moment_μB_per_formula_unit": 5.22}, "without_it_on_the_same_k_points": {"sizes_of_spin_moments_μB": {"Pu": 4.4}, "net_spin_moment_μB_per_formula_unit": 5.34}, "list_of_orders_from_another_structure_or_filling": [{"order": "spins opposed in 1/3 of the Pu–Pu pairs at 6.35 Å", "energy_meV_per_magnetic_atom": -81}, {"order": "spins opposed in 2/3 of the Pu–Pu pairs at 6.35 Å", "energy_meV_per_magnetic_atom": -79}, {"order": "parallel spins", "energy_meV_per_magnetic_atom": 0}, {"order": "spins opposed in all of the Pu–Pu pairs at 6.35 Å", "energy_meV_per_magnetic_atom": 26}]}, "ground_state": {"method": "r²SCAN", "program": "dft", "energy_above_hull_meV_per_atom": 45}, "notes_on_the_results": {"notes": ["By their coarse meshes of k-points, the list's energies can be several meV off.", "The magnetic order is undecided, since an order that lay near or below parallel spins in rougher runs has no final run on this structure. The values are for the lowest that has one.", "This is the lowest state found from four collinear starts. The list's distances and energies, per Pu, are from rougher runs with fewer k-points, on the structure to which parallel spins first relaxed. With the two compared states relaxed and with the full k-points, the best other state lies 12.2 meV per Pu higher.", "Parallel spins gain 316 meV per Pu by a distortion that changes the crystal's symmetry, to which an opposed order led. Much of that gain may come from another filling of the f orbitals, and not from the atoms' moves.", "A distortion to a lower symmetry strains the crystal by up to 0.6% and shifts atoms by up to 0.04 Å, which is averaged out in the structure that is given. Before that averaging, Pu has 12 H (6 at 2.29 to 2.30 and 6 at 2.65 to 2.69 Å).", "Another order, which lay 79 meV per Pu below parallel spins in the rougher runs, has no final run on this state's structure. So their lead may be smaller.", "The list is from before parallel spins gained 316 meV per Pu, so its differences hold much of that gain, and aren't couplings of the spins."]}}